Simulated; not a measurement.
{"formula": "SrMg2VF8", "space_group": "Cmmm", "property": "orbital make-up of the electronic states", "method": {"name": "r²SCAN+U (U = 1 eV on V), with Löwdin's projections of the states", "program": "our DFT code", "known_error": "In our tests on eleven compounds of Cr to Ni, VASP's U, which acts on other orbitals than our DFT code's, gave the d states 1 to 9 points more of the valence edge, in one made the lowest empty state another band's, and moved the d states' centre up by up to 0.4 eV and the anion's p down by up to 0.6 in the five where those were compared, while another choice of orbitals often changes a share by 10 to 60% of itself."}, "notes": ["Our DFT code projects the states on free atoms' orbitals, made orthogonal by Löwdin's method, and our own script averages over energy, so counts and shares are approximate.", "A shell's centre is the mean energy of the middle 80% of its filled states, over all its element's atoms, and its marks are the means around their 10% and 90% points. Its count includes its share of the bonds, so a formally empty shell has one too.", "What a shell has below the lowest energy that is counted, as in the 2s bands of N, O and F, is left out, so its count can be short.", "Energies are from the valence-band top, and states are counted down to −12 eV. A shell may have gaps between its marks, so its centre is a mean and needn't be a level. Weight in a distant band can pull a mark far out, and the centre too.", "The U lowers the filled states of the shell that it acts on and raises the empty ones, so these figures depend on its size.", "The shares of the highest filled and the lowest empty state are means over any states that are degenerate with them. Those within 0.3 eV can differ, since a flatter band nearby can outweigh that state.", "The empty d shell of Sr is projected on for the shares, and not for the counts.", "The d shell of Sr is wide enough to take in part of the neighbours' states, so its weight in the filled states can be too high.", "The remaining notes are on the crystal's structure and ground state.", "In our tests on five chlorides and bromides, the gap in r²SCAN with a U was up to 1.5 eV too narrow. We have tested no fluoride, whose gap may be several eV too narrow.", "r²SCAN+U can choose the wrong magnetic order, or give one to a crystal that really has none."], "caution": "Some of these results are doubtful; see the notes after them.", "values": {"filled_shells": {"V 3d": {"electrons_per_atom": 3.4, "centre_eV": -0.75, "lower_mark_eV": -6.3, "upper_mark_eV": 0.0}, "F 2p": {"electrons_per_atom": 5.8, "centre_eV": -5.99, "lower_mark_eV": -7.2, "upper_mark_eV": -5.0}}, "shares_within_0.3_eV_of_the_valence_band_top_percent": {"V 3d": 91, "F 2p": 7, "the rest": 1}, "shares_within_0.3_eV_of_the_conduction_band_bottom_percent": {"F 2p": 1, "V 3d": 1, "the rest": 97}, "shares_of_the_highest_filled_state_percent": {"V 3d": 92, "F 2p": 8}, "shares_of_the_lowest_empty_state_percent": {"V 3d": 1, "the rest": 99}, "other_spins_edge_below_the_valence_band_top_eV": 4.59, "other_spins_edge_above_the_conduction_band_bottom_eV": 0.17, "top_and_bottom_have_opposite_spins": false}, "structure": {"cell": {"a": 6.919, "b": 7.05, "c": 6.487}, "sites": [["Sr", "2a", 0, 0, 0], ["Mg", "4l", 0, 0.5, 0.2615], ["V", "2d", 0, 0, 0.5], ["F", "4i", 0, 0.3318, 0], ["F", "4j", 0, 0.3058, 0.5], ["F", "8o", 0.2186, 0, 0.28]], "relaxed_in": "r²SCAN+U (U = 1 eV on V)", "starting_structure": "a calculated one from the Alexandria database"}, "ground_state": {"method": "r²SCAN+U", "program": "our DFT code", "energy_above_hull_meV_per_atom": 86, "magnetic_order": "ferromagnetic", "kind_of_order_is_decided_in_this_method": false}, "notes_on_the_results": {"notes": ["The rest of the states lies in shells that aren't named, such as most elements' outer s, or in no orbital, as between the atoms. At the conduction-band bottom it is so large that the named shells are a poor description. Most metals' empty p shells aren't projected on, so their neighbours' counts and shares take in part of that weight.", "The remaining notes are on the crystal's structure and ground state.", "The magnetic order is undecided, since the lowest states are too close to rank with confidence.", "The gap depends on the order: in r²SCAN+U and on the same k-points, another state, with opposed spins and no net moment, has a gap that is 0.09 eV wider."]}, "run_times": {"this_property": ["Our DFT code, r²SCAN+U single point with density of states, 2 runs (12 atoms, 100 k-points, 1,089-point k-mesh for the density of states, spin-polarised): 27 to 29 s each on 16 vCPUs (AMD EPYC).", "Of these, the runs added for the analysis of the shells (methods run: r²SCAN+U) used 7.2 vCPU-minutes.", "Of these, the runs added for the analysis of the band edges (methods run: r²SCAN+U) used 7.7 vCPU-minutes.", "A calculation may also rest on runs that weren't added for it."]}}